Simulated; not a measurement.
{"what": "Modifying a surface, as before an etch: H replaced by Cl, on Ge(110), with one H on each top Ge atom", "coverage": "6 exchanges in the cell, which is 4.4 per nm², or 1 for each (1×1) cell of the unreconstructed face", "series": "The coverage changes, through 1, 3, 6, 9 and 12 in the cell.", "method": "Plane-wave PAW DFT in our DFT code, with a smooth cutoff centred on 570 eV, a Γ-centred 3×3 mesh, a dipole correction, and Gaussian smearing of 0.02 eV, extrapolated to zero. Slabs and gases were relaxed in r²SCAN+rVV10. RPBE, rev-vdW-DF2 and HSE06 are single points on the r²SCAN+rVV10 structures and lattice, and of those only rev-vdW-DF2 has dispersion. The cell keeps the untreated lattice, so a modified layer can be strained. Energies have no zero-point, thermal or spin–orbit terms, and none is a barrier. Each slab's energy had a search for lower electronic states, spin-polarised ones included (a lighter one in HSE06). Each gas is the lowest of a few shapes, in each functional's own lowest spin, which needn't be the measured ground state.", "starting_surface": "Ge₆₀H₂₄, over 135.8 Å². The slab was cut from the bulk crystal, with 5 atomic layers and an H-capped back. The lowest layer and its H are held.", "search": "Basin hopping with short anneals, on the learned potentials PET-MAD-XS and PET-MAD-S (1.6), which have no spin, tried 10,394 structures, with the added atoms on the surface, in its bonds and beneath it. The lowest structures on like materials, at a lower coverage (repeated at other sites) and with other added elements were also tried here, first on a learned potential. The surface's own atoms could move, but none was added or lost beyond the exchange, which fixes only the net composition. A structure didn't count if a molecule had come off (but for a hydride that hydrogen bonds hold), if two like added atoms had bonded, if one lay among the held atoms, or if it stood over 6 Å above the starting top. DFT calculated 16 of them and relaxed 14, with PET-MAD-S choosing the optimiser's steps. The lowest in this cell needn't be the real surface's form, nor one that it can reach.", "known_errors": "This kind's check against measurements passed for structures, and missed for energies and levels. In r²SCAN+rVV10, 25 bond lengths of adatoms on metals, Si and Ge were off by a mean 1.3% (0.03 Å), and the commonest site was right in all 30 layers, though for I on Ni(100) the lowest structure was a rebuilt one, and not the measured overlayer. It overbound H, O, Cl and I on metals by a mean 12% of the bond to the free atom (0.41 eV in 14 cases, against a mark of 8%), and by 28% in the four with a halogen. On those 14, rev-vdW-DF2 erred by 12% and RPBE by 5%. They take the lowest calculated coverage, which can be below the measured one. In r²SCAN+rVV10, eight changes of a work function, ionisation energy or electron affinity were off by a mean 38% (0.51 eV, against a mark of 25%), and 11 of 12 measured signs were right. The largest error was 87% (2.6 eV), for O on diamond, where the search found a rebuilt layer that the real surface needn't have. No binding energy was checked on a semiconductor. Against nine measured enthalpies of reactions among main-group gases, the bare electronic energies were off by a mean 2% (0.16 eV) in r²SCAN+rVV10, 8% in RPBE, 5% in rev-vdW-DF2 and 2% in HSE06. Against four of tungsten's fluorides, which also lack spin–orbit coupling, r²SCAN+rVV10 overbound by a mean 7% (0.9 eV). Removal energies haven't been checked against measurements, and aren't etch rates. They can jump by several eV between coverages, with how well the hole heals. Of about 1,600 whose remaining atoms another calculation also reached, a fifth were over 10% lower with the rest in its lowest known form. RPBE's removal energies can be far below the others'. In one test each on Si, TiN and HfO₂, relaxing the slabs in RPBE at its own volume raised them by 1, 5 and 19% (up to 0.65 eV), which closed under a fifth of that difference. A second search, twice as hard and from another seed, ended over 0.05 eV a cell above or below the first in 3 of 78 plain overlayers, and in 33 of 76 rebuilt layers. Those 33 differed by a median 3% of the mean reaction energy (0.04 eV), and four by over 10%. On the same structures and one k-point, VASP differed from our DFT code by a mean 0.7% in both 173 reaction energies (0.01 eV) and 100 removal energies (0.03 eV).", "lowest_structure_in_r²SCAN+rVV10": "The added atoms lie on the surface, and break none of its back bonds.", "reaction_energies_eV (negative is downhill)": [{"reaction": "H(surface) + HCl(g) → Cl(surface) + H₂(g)", "mean_from_the_starting_surface": {"r²SCAN+rVV10": -0.69, "RPBE": -0.41, "rev-vdW-DF2": -0.71, "HSE06": -0.45}, "methods_on_its_sign": "they agree", "mean_from_3_to_6_in_the_cell": {"r²SCAN+rVV10": -0.66, "RPBE": -0.36, "rev-vdW-DF2": -0.67, "HSE06": -0.41}}, {"reaction": "H(surface) + 1/2 Cl₂(g) → Cl(surface) + 1/2 H₂(g)", "mean_from_the_starting_surface": {"r²SCAN+rVV10": -1.65, "RPBE": -1.32, "rev-vdW-DF2": -1.57, "HSE06": -1.43}, "methods_on_its_sign": "they agree"}], "taking_off_an_atom": {"about": "The energy to take one atom of the surface into the gas, alone or with ligands from within 5 Å. PET-MAD-S ranked up to 12 unlike atoms that have enough within that reach, mostly with only their own and the nearest others, and DFT relaxed what the easiest of those left behind. That had no further search, so each value is an upper bound on its reaction's energy in this cell. A lone atom was taken from a modified site. Bonds and moves are net changes, since a like atom can drop into the hole. Only these products were tried.", "from_this_surface": [{"leaves_as": "GeCl(g)", "its_unpaired_electrons_in_r²SCAN+rVV10": 1, "energy_eV": {"r²SCAN+rVV10": 4.5, "RPBE": 2.79, "rev-vdW-DF2": 3.67, "HSE06": 4.12}, "methods_on_the_sign": "they agree", "bonds_cut": {"Ge–Ge": 3}, "net_bonds_gained_by_the_rest": {"Ge–Ge": 2}, "its_ligands": "It had 1 of its 1 ligand already.", "atoms_tried": 4, "largest_move_of_the_rest_Å": 1.27, "doubts": ["Some of these results are doubtful; see the notes after them."], "notes_on_the_results": {"doubts": ["It has little or no gap in r²SCAN+rVV10, and the mesh was chosen for a slab with one."]}}, {"leaves_as": "GeCl₂(g)", "its_unpaired_electrons_in_r²SCAN+rVV10": 0, "energy_eV": {"r²SCAN+rVV10": 3.67, "RPBE": 1.62, "rev-vdW-DF2": 2.64, "HSE06": 3.05}, "methods_on_the_sign": "they agree", "bonds_cut": {"Ge–Ge": 3, "Ge–Cl": 1}, "net_bonds_gained_by_the_rest": {"Ge–Ge": 1, "Ge–Cl": 1}, "its_ligands": "It had 1 of its 2 ligands, and took 1 from other atoms.", "atoms_tried": 3, "largest_move_of_the_rest_Å": 1.75}, {"leaves_as": "GeCl₄(g)", "its_unpaired_electrons_in_r²SCAN+rVV10": 0, "energy_eV": {"r²SCAN+rVV10": 5.49, "RPBE": 2.94, "rev-vdW-DF2": 4.38, "HSE06": 4.77}, "methods_on_the_sign": "they agree", "bonds_cut": {"Ge–Ge": 3, "Ge–H": 1, "Ge–Cl": 4}, "net_bonds_gained_by_the_rest": {"Ge–Ge": 1, "Ge–H": 1}, "its_ligands": "It had none of its 4 ligands, and took 4 from other atoms.", "atoms_tried": 2, "largest_move_of_the_rest_Å": 3.1}], "from_the_starting_surface": [{"leaves_as": "GeH(g)", "its_unpaired_electrons_in_r²SCAN+rVV10": 1, "energy_eV": {"r²SCAN+rVV10": 5.27, "RPBE": 4.0, "rev-vdW-DF2": 4.51, "HSE06": 5.09}, "methods_on_the_sign": "they agree", "bonds_cut": {"Ge–Ge": 3}, "net_bonds_gained_by_the_rest": {"Ge–Ge": 2}, "its_ligands": "It had 1 of its 1 ligand already.", "atoms_tried": 2, "largest_move_of_the_rest_Å": 1.29, "doubts": ["Some of these results are doubtful; see the notes after them."], "notes_on_the_results": {"doubts": ["It has little or no gap in r²SCAN+rVV10, and the mesh was chosen for a slab with one."]}}]}, "the_modified_layer": {"about": "All in r²SCAN+rVV10, as means over each group. For the surface's own atoms, two numbers are the values before and after the modification. Bonds are judged by distance. A back bond joins two of the starting surface's atoms, other than H and terminal groups, and counts as broken once it's 25% longer or another atom has gone into it. ICOHP (more negative for a stronger covalent bond, and not a bond energy) and the bond order ICOBI come from our DFT code's own, still provisional projection, and compare only between bonds of the same elements. Bader's charges are left out where their basins are in doubt. Löwdin's depend on the projection, and show only trends.", "added_atoms": [{"atoms": "6 Cl, bonded to 1 Ge", "height_over_those_Å": 1.78, "Bader_charge_e": -0.56, "Löwdin_charge_e": -0.25, "Cl–Ge": {"length_Å": 2.187, "ICOHP_eV": -6.0, "ICOBI": 0.85}}], "lowest_and_highest_added_atom_over_the_starting_top_Å": [0.45, 0.45], "mean_distance_to_the_nearest_like_added_atom_Å": {"Cl": 4.0}, "the_surface's_atoms": [{"atoms": "6 Ge, bonded to 1 Cl of the added atoms", "rise_Å": -0.07, "Bader_charge_e": [0.31, 0.46], "change_of_Löwdin_charge_e": 0.22, "back_bonds_an_atom": {"before": 3.0, "kept": 3.0}, "kept_back_bonds": {"to": "Ge", "length_Å": [2.433, 2.427], "ICOHP_eV": [-5.32, -5.36], "ICOBI": [0.921, 0.884]}}], "broken_back_bonds_in_the_cell": 0}, "levels_eV": {"about": "The edges are the highest filled and lowest empty levels on the mesh, from the vacuum over the top face. The whole slab's are often states of its untreated back, so the upper half's take only levels with a third or more of their weight above about the starting slab's middle, and can jump by 1 eV or more as a level crosses that share. They are a thin slab's, which may be surface states, and aren't the bulk's ionisation energy or electron affinity.", "edges": {"r²SCAN+rVV10": {"before": {"whole_slab": [-4.43, -3.41], "upper_half": [-4.43, -3.41]}, "after": {"whole_slab": [-5.58, -4.51], "upper_half": [-5.58, -4.51]}}, "HSE06": {"before": {"whole_slab": [-4.59, -3.19], "upper_half": [-4.59, -3.19]}, "after": {"whole_slab": [-5.78, -4.33], "upper_half": [-5.78, -4.33]}}}, "rise_of_the_vacuum_level_over_the_held_atoms'_potential": {"r²SCAN+rVV10": 1.16, "RPBE": 1.1, "rev-vdW-DF2": 1.11, "HSE06": 1.2}}, "other_structures": {"others_that_r²SCAN+rVV10_relaxed_to_within_0.01_to_0.2_eV_a_cell": 2, "some_with_other_sites_or_bonds (which needn't be the next lowest)": [{"r²SCAN+rVV10_energy_above_this_one_eV_a_cell": 1.01, "added_atoms": "6 Cl bonded to 1 Ge. Broken bonds of the surface's own: 1. New ones: 1."}]}, "structure": {"about": "Relaxed in r²SCAN+rVV10, in Cartesian Å, and without its 48 deepest atoms.", "cell": [[12.0, 0.0, 0.0], [0.0, 11.313, 0.0], [0.0, 0.0, 30.0]], "added": ["Cl 4.00 4.06 12.90", "Cl 8.00 4.06 12.89", "Cl 0.00 4.06 12.89", "Cl 4.00 9.72 12.89", "Cl 0.00 9.72 12.89", "Cl 8.00 9.72 12.89"], "others": ["H 10.00 6.24 12.49", "H 2.00 6.24 12.49", "H 6.00 6.24 12.49", "H 10.00 0.58 12.49", "H 6.00 0.58 12.49", "H 2.00 0.58 12.49", "Ge 6.00 7.07 11.21", "Ge 10.00 1.42 11.21", "Ge 10.00 7.07 11.21", "Ge 2.00 7.07 11.21", "Ge 6.00 1.42 11.21", "Ge 2.00 1.42 11.21", "Ge 4.00 2.79 11.12", "Ge 8.00 2.79 11.12", "Ge 0.00 2.79 11.12", "Ge 4.00 8.44 11.12", "Ge 0.00 8.44 11.12", "Ge 8.00 8.44 11.12", "Ge 2.00 5.66 9.22", "Ge 6.00 0.00 9.22", "Ge 10.00 0.00 9.22", "Ge 10.00 5.66 9.22", "Ge 2.00 0.00 9.22", "Ge 6.00 5.66 9.22", "Ge 4.00 9.91 9.18", "Ge 4.00 4.26 9.18", "Ge 8.00 4.26 9.18", "Ge 0.00 9.91 9.18", "Ge 0.00 4.26 9.18", "Ge 8.00 9.91 9.18"]}, "run_times": ["r²SCAN+rVV10 relaxation of the starting surface in our DFT code, with other functionals' single points (84 atoms): 1,181 s on 16 vCPUs (AMD EPYC).", "r²SCAN+rVV10 relaxations of a gas in our DFT code, with other functionals' single points, 7 runs (2 to 5 atoms): 29 to 582 s each on 8 vCPUs (AMD EPYC).", "relaxations with the treatment undone, on the learned potential PET-MAD-S (1.6): 107 s on 16 vCPUs (AMD EPYC 9755).", "r²SCAN+rVV10 relaxations of the surfaces that products leave behind, in our DFT code, with other functionals' single points (82 atoms): 1,580 s on 16 vCPUs (AMD EPYC).", "HSE06 single points in our DFT code, from r²SCAN+rVV10's states, 2 runs (84 atoms): 108 to 221 s each on one H100.", "a look for atoms to remove, on the learned potential PET-MAD-S (1.6): 17 s on 16 vCPUs (Intel Xeon).", "basin hopping on the learned potentials PET-MAD-XS and PET-MAD-S (1.6), 2 runs (84 atoms): 777 to 909 s each on 16 vCPUs (AMD EPYC, Intel Xeon).", "r²SCAN+rVV10 relaxations of a coverage's candidates in our DFT code, with other functionals' single points (84 atoms): 3,329 s on 16 vCPUs (AMD EPYC).", "relaxations with a learned potential, and not DFT, 5 runs (84 atoms): 1 s each on one shared H100.", "r²SCAN+rVV10 relaxations of the surfaces that products leave behind, in our DFT code, with other functionals' single points (81 atoms): 5,565 s on 32 vCPUs (AMD EPYC).", "a look for atoms to remove, on the learned potential PET-MAD-S (1.6): 32 s on 32 vCPUs (AMD EPYC 9755)."]}